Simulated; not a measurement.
{"formula": "TmH3", "space_group": "P-3c1", "property": "plasma frequency and Fermi velocity", "method": {"name": "r²SCAN", "program": "Our DFT code and BoltzTraP2 26.3.1", "known_error": "In our tests on 28 metals, its plasma frequencies missed the measured ones by 13% in the median and were mostly too high, most of all in the magnets Fe and FeSn, at 1.7 and 2.6 times the measured."}, "notes": ["The remaining notes are on the crystal's structure and ground state.", "Tm is calculated as trivalent, with its 4f electrons held in the core, so their moment and levels are left out. Its PAW file is pslibrary's, regenerated with an added f projector that was set by agreement with VASP.", "Tm's empty 4f level may really lie below the conduction band, and narrow the gap."], "caution": "Some of these results are doubtful; see the notes after them.", "values": {"plasma_frequency_eV": null, "rms_fermi_velocity_1e5_m_per_s": null, "resistivity_times_mean_free_path_1e-16_ohm_m2": null}, "structure": {"cell": {"a": 6.173, "c": 6.453}, "sites": [["Tm", "6f", 0.3376, 0, 0.25], ["H", "2a", 0, 0, 0.25], ["H", "4d", "1/3", "2/3", 0.1878], ["H", "12g", 0.0326, 0.3532, 0.9097]], "relaxed_in": "r²SCAN", "starting_structure": "a calculated one from the Materials Project"}, "ground_state": {"method": "r²SCAN", "program": "our DFT code", "energy_above_hull_meV_per_atom": 0, "magnetic_order_without_4f_moments": "none"}, "notes_on_the_results": {"notes": ["BoltzTraP2 interpolated the bands from 14906 irreducible k-points. The sums over the Fermi surface are at 300 K, without spin–orbit coupling. The plasma frequency is Drude's, unscreened. All electrons are taken to have one mean free path λ, which isn't calculated. Correlations that make electrons heavier are left out. The figures below failed a check, so they are only a guide, and aren't given as values.", "The plasma frequency is 0.38 eV in all directions. The root-mean-square velocity is 2.64 × 10⁵ m/s. On their own k-mesh, these sums have 0.007 states per eV and atom at the Fermi level.", "The resistivity times λ is 965 × 10⁻¹⁶ Ω m² in the ab plane and 948 along c, with a harmonic mean of 959.", "With under 0.02 states per eV and atom at the Fermi level the sums are unsure, since the k-meshes may miss or misjudge such small pockets of carriers. The valence and conduction bands overlap by next to nothing, if at all, so the number of carriers depends strongly on the temperature.", "The remaining notes are on the crystal's structure and ground state.", "The ground state's bands, in r²SCAN, touch or overlap only slightly, and that functional can close a real gap."]}, "run_times": {"this_property": ["Our DFT code, r²SCAN single point with band energies, 23 runs (24 atoms, 5×5×5 k-mesh): from 6 s (bands at 55 k-points) to 38 s (bands at 1,863 k-points) on 16 vCPUs (AMD EPYC), summing to 8.6 min.", "BoltzTraP2, band interpolation and Boltzmann transport, 5 runs (24 atoms, 2 bands): from 3 s (55 irreducible k-points) to 25 s (2,083 irreducible k-points) on 4 vCPUs (AMD EPYC), summing to 42 s.", "BoltzTraP2, band interpolation and Boltzmann transport, 2 runs (24 atoms, 2 bands): 3.3 min (6,569 irreducible k-points) and 17 min (14,906 irreducible k-points) on 32 vCPUs.", "Together these used 13 vCPU-hours."]}}